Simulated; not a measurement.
{"formula": "C8H6BrNS2", "space_group": "P2_1", "property": "effective masses", "method": {"name": "r²SCAN+rVV10 without spin–orbit coupling or phonons, as the bare bands' conductivity masses, averaged over each edge's carriers at 300 K", "program": "The DFT code and BoltzTraP2 26.3.1"}, "notes": ["A carrier's mass is the harmonic mean over directions.", "The distance to the next band is the least at one k-point, among the states within 0.1 eV of the edge.", "Values are capped at 50 mₑ. A heavier mass is only rough, and the interpolation's noise can make it far too light.", "Coordinates of k are in the reciprocal axes of the conventional cell.", "The remaining notes are on the crystal's structure and ground state.", "In a crystal of molecules, the gap in r²SCAN+rVV10 was typically 35 to 45% narrower than by G₀W₀ in our tests."], "values": {"electron_mass_mₑ": 7.4, "electron_masses_by_direction_mₑ": {"along b": 3.3, "along c": 11, "normal to the bc plane": "over 50"}, "electron_density_of_states_mass_mₑ": 9.2, "effective_density_of_conduction_states_at_300_K_per_cm3": 7e+20, "conduction_bottom_at": "zone-boundary point k = (0, 0.5, 0.5)", "distance_to_the_next_conduction_band_eV": 0.0, "hole_mass_mₑ": 5.5, "hole_masses_by_direction_mₑ": {"along b": 2.0, "at 2° from c": 38, "at 2° from the normal to the bc plane": "over 50"}, "hole_density_of_states_mass_mₑ": 7.7, "effective_density_of_valence_states_at_300_K_per_cm3": 5.4e+20, "valence_top_at": "near k = (0, 0, 0.25)", "distance_to_the_next_valence_band_eV": 0.01}, "structure": {"cell": {"a": 9.74, "b": 3.893, "c": 11.563, "beta": 96.32}, "sites": [["C", "2a", 0.1038, 0, 0.3446], ["C", "2a", 0.1226, 0.0817, 0.8932], ["C", "2a", 0.1416, 0.9228, 0.4609], ["C", "2a", 0.1916, 0.9095, 0.262], ["C", "2a", 0.2658, 0.7528, 0.4938], ["C", "2a", 0.2705, 0.862, 0.0918], ["C", "2a", 0.3177, 0.7424, 0.299], ["C", "2a", 0.3565, 0.6603, 0.4149], ["H", "2a", 0.0076, 0.1325, 0.3177], ["H", "2a", 0.0403, 0.8937, 0.8974], ["H", "2a", 0.0755, 0.9963, 0.5262], ["H", "2a", 0.1031, 0.3089, 0.9435], ["H", "2a", 0.1307, 0.1535, 0.8031], ["H", "2a", 0.4521, 0.527, 0.4421], ["N", "2a", 0.1679, 0.9734, 0.1443], ["S", "2a", 0.2882, 0.9009, 0.9453], ["S", "2a", 0.407, 0.6656, 0.1804], ["Br", "2a", 0.3126, 0.6366, 0.6532]], "relaxed_in": "r²SCAN+rVV10", "starting_structure": "a measured one from the Crystallography Open Database"}, "ground_state": {"method": "r²SCAN+rVV10", "program": "dft", "energy_above_hull_meV_per_atom": 262, "magnetic_order": "none"}, "notes_on_the_results": {"notes": ["Electrons, whose edge lies at the zone-boundary point k = (0, 0.5, 0.5): 3.33 mₑ along b, 11.2 along c and 54 normal to the bc plane, with a harmonic mean of 7.35. Their density-of-states mass, with all bands and valleys, is 9.20 mₑ. Two bands meet at the edge, to within 5 meV.", "Holes, whose edge lies at a point near k = (0, 0, 0.25): 2.01 mₑ along b, 38.0 at 2° from c and 58 at 2° from the normal to the bc plane, with a harmonic mean of 5.54. Their density-of-states mass, with all bands and valleys, is 7.75 mₑ. At the edge's own wavevector, the next band lies 0.05 eV lower. Among the states within 0.1 eV of the edge, that vertical distance falls to about 0.01 eV."], "on_the_method": {"known_error": "We have no test on crystals of molecules or on bands as narrow as its electrons' and holes', whose masses depend strongly on the functional, and whose real carriers often hop as small polarons."}}, "run_times": {"this_property": ["r²SCAN+rVV10 single point with band energies, 6 runs (36 atoms, 24 k-points): from 6 s (bands at 2 k-points) to 53 s (bands at 320 k-points) on 16 vCPUs, summing to 2.8 min.", "BoltzTraP2, band interpolation and Boltzmann transport (36 atoms, 5 bands, 261 irreducible k-points): 3 s on 4 vCPUs (Intel Xeon).", "Together these used 45 vCPU-minutes."]}}